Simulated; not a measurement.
{"formula": "Ba3Ag2Zn9", "space_group": "Immm", "property": "relaxed structure and formation energy", "method": {"name": "r²SCAN", "program": "dft", "known_error": "On alloys and other crystals with few anions or none in our tests, it missed measured formation enthalpies by 0.05 eV per atom and volumes by 1.5% on average. Its competing phases and elements may have used any of our builds. Put on one zero, their energies agreed within 0.13 meV per atom in nine of ten, but about one magnetic run in fifty ended in another state."}, "notes": ["The hull is built from a list of measured and predicted phases of these elements, in the same method. Most of those were relaxed by a learned potential and then loosely by DFT, which in a few left the potential's cell as it was.", "In our tests the cohesive energies of 22 transition metals missed by 0.4 eV per atom on average, and a compound carries its elements' errors in proportion.", "The states at the Fermi level are averaged over about 0.1 eV.", "A label such as Ba1 counts that element's sites, in the structure's order.", "The formation energy is relative to bcc Ba, fcc Ag and hcp Zn.", "Our list of phases has no other structure of this formula, so none was compared."], "caution": "Some of these results are doubtful; see the notes after them.", "structure": {"cell": {"a": 4.544, "b": 11.173, "c": 12.842}, "sites": [["Ba", "2a", 0, 0, 0], ["Ba", "4i", 0, 0, 0.3039], ["Ag", "4h", 0, 0.2508, 0.5], ["Zn", "2d", 0.5, 0, 0.5], ["Zn", "8l", 0, 0.2922, 0.1037], ["Zn", "8l", 0, 0.301, 0.3025]], "relaxed_in": "r²SCAN", "before_relaxation": {"source": "a guess, made by putting other elements into a known structure and scaling its cell", "space_group": "Immm", "cell": {"a": 4.716, "b": 9.428, "c": 14.145}, "sites": [["Ba", "2a", 0, 0, 0], ["Ba", "4i", 0, 0, 0.2972], ["Ag", "4h", 0, 0.191, 0.5], ["Zn", "2d", 0.5, 0, 0.5], ["Zn", "8l", 0, 0.2836, 0.1328], ["Zn", "8l", 0, 0.3562, 0.3305]]}}, "values": {"formation_energy_eV_per_atom": -0.164, "energy_above_hull_meV_per_atom": 101, "cohesive_energy_eV_per_atom": 1.96, "band_gap_eV": 0.0, "states_at_fermi_level_per_eV_per_atom": 0.57, "unenhanced_sommerfeld_coefficient_mJ_per_K2_per_mol_of_atoms": 1.33, "density_g_per_cm3": 6.2, "volume_Å3_per_atom": 23.28, "magnetic_order": "none", "dimensions_of_bonding": 3, "is_polar": false, "nearest_neighbours_Å": {"Zn–Zn": 2.56, "Ag–Zn": 2.6, "Ba–Zn": 3.36}, "neighbours": {"Ba1": "12 Zn (4 at 3.53 and 8 at 4.07 Å), 4 Ag at 3.59 Å and 4 Ba (2 at 3.90 and 2 at 4.54 Å)", "Ba2": "12 Zn (2 at 3.36, 2 at 3.39 and 8 at 3.46 Å), 2 Ag at 3.77 Å and 1 Ba at 3.90 Å", "Ag": "6 Zn (2 at 2.60 and 4 at 2.68 Å) and 4 Ba (2 at 3.59 and 2 at 3.77 Å) [2 more Zn at 3.61 Å]", "Zn1": "4 Zn at 2.68 Å and 4 Ba at 3.39 Å", "Zn2": "5 Zn at 2.56 to 2.77 Å, 2 Ag at 2.68 Å and 3 Ba (2 at 3.46 and 1 at 3.53 Å)", "Zn3": "5 Zn (1 at 2.56, 2 at 2.77 and 2 at 2.88 Å), 1 Ag at 2.60 Å and 5 Ba (1 at 3.36, 2 at 3.46 and 2 at 4.07 Å)"}, "lowest_mixture_of_other_formulas": [{"formula": "BaZn5", "space_group": "Cmcm", "share_of_atoms": 0.771, "formation_energy_eV_per_atom": -0.26, "structure_is_from": "the Materials Project"}, {"formula": "BaAg2", "space_group": "P6/mmm", "share_of_atoms": 0.171, "formation_energy_eV_per_atom": -0.291, "structure_is_from": "the Materials Project"}, {"formula": "BaAg", "space_group": "Pnma", "share_of_atoms": 0.057, "formation_energy_eV_per_atom": -0.267, "structure_is_from": "the Materials Project"}], "energy_above_that_mixture_meV_per_atom": 101}, "notes_on_the_results": {"notes": ["DFT reaches this structure both by itself and after a learned potential has taken the relaxation's first steps. No distortion of lower symmetry was looked for, except any that an order of spins or orbitals brings, so the crystal may be unstable against one.", "The crystal's relaxation moved far from the starting structure.", "The BaAg₂ in the mixture lies 7 meV per atom below a measured form, which is in space group Imma (COD 2009180).", "No lower state came from starting with parallel spins. The first, coarse run had moments, which died in the relaxation."]}, "run_times": {"relaxation_and_ground_state": ["The learned potential PET-MAD, first guess at the structure, which DFT may not use (14 atoms): 15 s on 4 vCPUs (AMD EPYC).", "r²SCAN single point, 5 runs (14 atoms): from 18 s (45 k-points, spin-polarised) to 50 s (96 k-points, spin-polarised, light settings) on 4 vCPUs, summing to 2.6 min.", "r²SCAN single point (14 atoms, 288 k-points): 11 s on 16 vCPUs (AMD EPYC).", "r²SCAN relaxation, 4 runs (14 atoms): from 11 s (135 k-points, 2 steps) to 40 s (135 k-points, 16 steps) on 16 vCPUs, summing to 92 s.", "r²SCAN relaxation (14 atoms, 48 k-points, 5 steps): 20 s on 4 vCPUs (AMD EPYC).", "r²SCAN single point with band energies (14 atoms, 135 k-points, bands at 126 k-points): 20 s on 16 vCPUs (Intel Xeon).", "Together these used 46 vCPU-minutes."]}}